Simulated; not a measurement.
{"formula": "SrPtSeO6", "space_group": "P312", "property": "band gap", "method": {"name": "HSE06, without phonons or spin–orbit coupling, but for the values that name the coupling", "program": "dft", "known_error": "We have no test on such crystals, and in our tests on nine compounds of Pd, Pt or Ir without moments, none an oxide, fluoride or chloride, HSE06 missed the measured gap by 0.3 eV on average, either way."}, "notes": ["If this gap lies between the filled and the empty d levels of Pt, excitations within that shell can absorb light far below it.", "HSE06's band edges were sought on its k-mesh, at points where the ground state's bands lie at or near their edges, and where its own levels pointed to a narrower gap. So a place that symmetry doesn't fix is usually taken from those bands, and is only rough.", "The change that spin–orbit coupling makes to the gap is from HSE06 made self-consistent with it.", "Coordinates of k are in the reciprocal axes of the conventional cell."], "structure": {"cell": {"a": 5.064, "c": 5.388}, "sites": [["Sr", "1a", 0, 0, 0], ["Pt", "1d", "1/3", "2/3", 0.5], ["Se", "1f", "2/3", "1/3", 0.5], ["O", "6l", 0.3828, 0.0269, 0.6921]], "relaxed_in": "r²SCAN", "starting_structure": "a calculated one from the Alexandria database"}, "values": {"band_gap_eV": 4.04, "gap_type": "indirect, but nearly direct", "valence_top_at": "M", "conduction_bottom_at": "near k = (0.33, 0.33, 0.14)", "least_direct_gap_eV": 4.05, "least_direct_gap_at": "near k = (0.33, 0.33, 0.1)", "band_gap_with_spin_orbit_eV": 3.79, "gap_type_with_spin_orbit": "direct, or nearly so", "least_direct_gap_with_spin_orbit_eV": 3.79}, "ground_state": {"method": "r²SCAN", "program": "dft", "energy_above_hull_meV_per_atom": 94, "band_gap_eV": 2.68, "band_gap_with_spin_orbit_eV": 2.49, "magnetic_order": "none"}, "run_times": {"this_property": ["HSE06 single point with band energies, 2 runs (9 atoms): 15 s (48 k-points, bands at 2 k-points) and 21 s (81 k-points, bands at 5 k-points) on 16 vCPUs (AMD EPYC).", "HSE06+SOC single point with band energies (9 atoms, 48 k-points, bands at 2 k-points): 86 s on 16 vCPUs (AMD EPYC).", "Together these used 33 vCPU-minutes."]}}